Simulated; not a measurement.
{"formula": "LaPd2As2", "space_group": "I4/mmm", "property": "relaxed structure and ground state", "method": {"name": "revPBE", "program": "dft", "in_general": "The crystal is relaxed with density functional theory in a plane-wave PAW code, using revPBE, a GGA functional, with spin. DFT starts from a learned potential's guess (PET-MAD or PET-OMat) where that lies near the starting structure, and from the starting structure too where the guess goes far. A few collinear magnetic orders are tried wherever a moment survives, and the relaxation keeps the starting symmetry unless such an order lowers it. All this is at 0 K, for perfectly ordered crystals, without zero-point energy, spin–orbit coupling, a Hubbard U or long-range dispersion forces."}, "values": {"volume_Å3_per_atom": 20.27, "density_g_per_cm3": 8.22, "formation_energy_eV_per_atom": -0.869, "band_gap_eV": 0.0, "magnetic_order": "none"}, "structure": {"cell": {"a": 4.375, "c": 10.588}, "sites": [["La", "2a", 0, 0, 0], ["Pd", "4d", 0, 0.5, 0.25], ["As", "4e", 0, 0, 0.3792]], "relaxed_in": "revPBE", "starting_structure": "a calculated one from the Materials Project", "before_relaxation": {"space_group": "I4/mmm", "cell": {"a": 4.33, "c": 10.443}, "sites": [["La", "2a", 0, 0, 0], ["Pd", "4d", 0, 0.5, 0.25], ["As", "4e", 0, 0, 0.3796]]}}, "notes_on_the_results": {"notes": ["Relaxed LaPd₂As₂: space group I4/mmm, 5 atoms in the primitive cell, 20.27 Å³ per atom, 8.22 g/cm³", "Neighbours: La has 8 As at 3.35 Å and 8 Pd at 3.43 Å [2 more As at 4.01 Å]. Pd has 4 As at 2.58 Å, 4 Pd at 3.09 Å and 4 La at 3.43 Å [PdAs₄ tetrahedron, angles 106 to 116°]. As has 1 As at 2.56 Å, 4 Pd at 2.58 Å and 4 La at 3.35 Å.", "Formation energy: −0.869 eV per atom, from double hcp La (space group P6_3/mmc), fcc Pd (space group Fm-3m, ferromagnetic in revPBE, unlike the real metal) and grey As (space group R-3m).", "Magnetism: no moments. No lower state came from starting with parallel spins.", "Band gap (revPBE): none, so it is a metal. The density of states at the Fermi level, averaged over about 0.1 eV, is 0.34 per eV per atom."]}, "run_times": {"this_calculation": ["revPBE single point, 5 runs (5 atoms): from 6 s (400 k-points, light settings) to 23 s (128 k-points, spin-polarised) on 4 vCPUs (Intel Xeon), summing to 55 s.", "revPBE relaxation (5 atoms, 400 k-points, 5 steps): 15 s on 4 vCPUs (Intel Xeon).", "revPBE single point with band energies (5 atoms, 512 k-points, bands at 199 k-points): 14 s on 4 vCPUs (Intel Xeon).", "Together these used 5.6 vCPU-minutes."]}}